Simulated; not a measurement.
{"formula": "NbRuTe", "space_group": "R-3m", "property": "plasma frequency and Fermi velocity", "method": {"name": "r²SCAN+rVV10", "program": "The DFT code and BoltzTraP2 26.3.1", "known_error": "In our tests on 28 metals, its plasma frequencies missed the measured ones by 13% in the median and were mostly too high, most of all in the magnets Fe and FeSn, at 1.7 and 2.6 times the measured."}, "notes": ["BoltzTraP2 interpolated the bands from 438 irreducible k-points. The sums over the Fermi surface are at 300 K, without spin–orbit coupling. The plasma frequency is Drude's, unscreened. All electrons are taken to have one mean free path λ, which isn't calculated. Correlations that make electrons heavier are left out."], "structure": {"cell": {"a": 4.429, "c": 24.269}, "sites": [["Ru", "6c", 0, 0, 0.1051], ["Nb", "6c", 0, 0, 0.2049], ["Te", "6c", 0, 0, 0.3963]], "relaxed_in": "r²SCAN+rVV10", "starting_structure": "a calculated one from the Alexandria database"}, "values": {"plasma_frequency_eV": 2.58, "rms_fermi_velocity_1e5_m_per_s": 3.07, "resistivity_times_mean_free_path_1e-16_ohm_m2": 23.8, "lowest_plasma_frequency_eV": 0.89, "highest_plasma_frequency_eV": 3.09, "resistivity_times_mean_free_path_along_best_axis_1e-16_ohm_m2": 16.8, "resistivity_times_mean_free_path_along_worst_axis_1e-16_ohm_m2": 140}, "ground_state": {"method": "r²SCAN+rVV10", "program": "dft", "energy_above_hull_meV_per_atom": 84, "magnetic_order": "none"}, "notes_on_the_results": {"notes": ["The plasma frequency is 3.09 eV in the ab plane and 0.89 along c, with a root mean square of 2.58. On their own k-mesh, these sums have 0.62 states per eV and atom at the Fermi level.", "The resistivity times λ is 16.8 × 10⁻¹⁶ Ω m² in the ab plane and 140 along c, with a harmonic mean of 23.8."]}, "run_times": {"this_property": ["r²SCAN+rVV10 single point with band energies (6 atoms, 392 k-points, bands at 66 k-points): 13 s on 4 vCPUs (AMD EPYC).", "r²SCAN+rVV10 single point with band energies, 4 runs (6 atoms, 392 k-points): from 8 s (bands at 169 k-points) to 14 s (bands at 320 k-points) on 16 vCPUs (AMD EPYC), summing to 43 s.", "BoltzTraP2, band interpolation and Boltzmann transport, 3 runs (6 atoms, 2 bands): from 2 s (66 irreducible k-points) to 3 s (438 irreducible k-points) on 4 vCPUs (AMD EPYC), summing to 7 s.", "Together these used 13 vCPU-minutes."]}}